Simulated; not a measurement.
{"formula": "La2CoFeO6", "space_group": "Fm-3m", "property": "band gap and magnetic moments under pressure", "method": {"name": "r²SCAN+U (U = 2.3 eV on Co and 2.5 eV on Fe), from cells of slightly less and more volume with the shape and atoms relaxed, at 0 K", "program": "dft", "known_error": "In our tests of r²SCAN on nine mostly stiff crystals without moments, the gap's dE/d ln V was on average 1.0 eV from the measured one and its dE/dP 7 meV per GPa, though a soft crystal's error per GPa can be many times that, and those tests say nothing of a magnet's slopes."}, "notes": ["The remaining notes are on the crystal's structure and ground state.", "In our tests on oxides, the gap in r²SCAN with a U missed measured ones by 0.5 eV on average, and was about as often too wide as too narrow.", "r²SCAN+U can choose the wrong magnetic order, or give one to a crystal that really has none."], "caution": "Some of these results are doubtful; see the notes after them.", "values": {"gap_slope_with_pressure_meV_per_GPa": 10.9, "gap_slope_with_log_volume_eV": -2.24, "least_direct_gap_slope_with_log_volume_eV": -2.26, "log_moment_slope_with_log_volume": 0.08, "hydrostatic_bulk_modulus_GPa": 205}, "structure": {"cell": {"a": 7.695}, "sites": [["La", "8c", 0.25, 0.25, 0.25], ["Co", "4a", 0, 0, 0], ["Fe", "4b", 0.5, 0.5, 0.5], ["O", "24e", 0.2455, 0, 0]], "relaxed_in": "r²SCAN+U (U = 2.3 eV on Co and 2.5 eV on Fe)", "starting_structure": "a calculated one from the Open Quantum Materials Database"}, "ground_state": {"method": "r²SCAN+U", "program": "dft", "energy_above_hull_meV_per_atom": 31, "band_gap_eV": 2.63, "magnetic_order": "antiferromagnetic"}, "notes_on_the_results": {"notes": ["With 2% less and more volume (steps of 0.02 in ln V), and the shape and atoms relaxed, in the same magnetic order, the pressure changes by +4.28 and −3.92 GPa, which is a bulk modulus of 205 GPa.", "The r²SCAN+U gap changes by +45 meV when squeezed and by −45 meV when stretched, so dE/d ln V is −2.24 eV and dE/dP is 10.9 meV per GPa.", "The least direct gap changes by +45 meV when squeezed and by −45 meV when stretched, so its dE/d ln V is −2.26 eV and its dE/dP is 11.0 meV per GPa.", "The integral of the spin density's size, which is 0.48 μB per atom, changes by −0.16% when squeezed and by +0.15% when stretched, so d ln m/d ln V is 0.08.", "A small strain leads to a lower energy, so the structure may be unstable, and these results are for it with its symmetry kept.", "The remaining notes are on the crystal's structure and ground state.", "The crystal lies 31 meV per atom above another structure of this formula, one from the Materials Project in space group P2_1/c."]}, "run_times": {"this_property": ["r²SCAN+U relaxation in a fixed cell, 5 runs (20 atoms, 196 k-points, spin-polarised): from 18 s (1 step) to 55 s (4 steps) on 16 vCPUs, summing to 2.5 min.", "r²SCAN+U single point with band energies, 3 runs (20 atoms, 196 k-points, bands at 29 k-points, spin-polarised): 24 to 27 s each on 16 vCPUs (Intel Xeon), summing to 76 s.", "Together these used 60 vCPU-minutes."]}}